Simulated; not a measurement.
{"material": "amorphous Zr₃₈Hf₃₇Ti₂₅ oxide", "family": "amorphous high-κ oxides", "design": {"base": "Ti", "second": "Hf", "second_percent": 37, "third": "Zr", "third_percent": 38, "fourth": null, "fourth_percent": 0, "nitrogen": 0}, "nominal_atomic_percent": {"Hf": 12.33, "O": 66.67, "Ti": 8.33, "Zr": 12.67}, "method": "One cell of this glass, which learned potentials quenched from the melt and DFT then relaxed. One cell's values scatter about the glass's. Springs kept the hot anions from pairing. So fast a quench leaves more disorder than a real glass has, and the composition may really crystallise or unmix. VASP then calculated the cells in r²SCAN+rVV10 at one k-point, without spin. A cell counts as relaxed if no force is over 0.15 eV/Å. A learned potential proposes how the ions follow a strain or a field, and directions in which it slides are pinned. That can leave one cell's modulus a fifth too high. The moduli are Voigt's averages, an upper bound. Neighbours are counted within 1.32 times the cation's usual distance to its three nearest anions, and their means are over the cations. The mean bond length averages each kind of bond's median. The formation energy is from the elements' crystals and molecules, whose runs had their own cutoff and k-meshes, with no correction. The electrons' responses are plain r²SCAN's. The spectrum is of independent electrons on a finer mesh, with the empty bands raised by HSE06's shift. Tauc's line is fitted where α is 30,000 to 200,000 per cm, and no gap is given where it ends well below the cells' lowest transitions. The index is at 633 nm, from ε∞ in a finite field, with that spectrum's dispersion.", "check_against_measurements": {"summary": "Against measurements on dense films and bulk glasses of oxides and oxynitrides, this method's mean error, and its root-mean-square error in a change, were: density 1% low and 5% (45 cases); Young's modulus 18% low and 21% (29 cases); index 1% high and 3% (34 cases); dielectric constant κ 3% low and 37% (76 cases); Tauc gap 13% low and 23% (31 cases, and 1 with no value). Over amorphous materials of all sorts, they were 1% high and 2% for 50 bond lengths, and 1% high and 13% for 53 coordination numbers. No formation energy or thermal conductivity was compared.", "properties": {"density": {"bar": "met", "least_change_taken_as_resolved": "12%"}, "Young's modulus": {"bar": "missed, with an error in a change of 21% (23% among films), against a bar of 11% and 64% for predicting no change", "least_change_taken_as_resolved": "26%"}, "refractive index": {"bar": "missed, with an error in a change of 4.1% among films, against a bar of 3.5% and 19% for predicting no change", "least_change_taken_as_resolved": "7%"}, "dielectric constant κ": {"bar": "missed, with an error in a change of 37% (45% among films), against a bar of 15% and 90% for predicting no change", "least_change_taken_as_resolved": "57%"}, "Tauc gap": {"bar": "missed, with an error in a change of 23%, against a bar of 9% and 39% for predicting no change", "least_change_taken_as_resolved": "26%"}, "mean bond length": {"bar": "missed, with an error in a change of 2.7% among films, against a bar of 2% and 22% for predicting no change", "least_change_taken_as_resolved": "4%"}, "mean coordination number": {"bar": "missed, with an error in a change of 13% (15% among films), against a bar of 10% and 69% for predicting no change", "least_change_taken_as_resolved": "17%"}}}, "known_limit": "In the comparison with measurements, five of nine films with much La or Zr had a calculated κ of 1.6 to 1.8 times the measured one, though two of LaLuO₃ had a third too little. So a rise in κ that comes from adding either may not be real.", "atoms_in_the_cell": {"Hf": 13, "O": 68, "Ti": 8, "Zr": 13}, "density_g_per_cm3": 6.806, "youngs_modulus_gpa": 132.86, "mean_coordination": 6.294, "mean_bond_length_angstrom": 2.082, "formation_energy_ev_per_atom": -3.615, "static_dielectric_constant": 23.109, "refractive_index": 2.221, "tauc_gap_ev": 4.446, "bulk_modulus_gpa": 114.085, "shear_modulus_gpa": 50.869, "electronic_dielectric_constant": 4.745, "hse06_gap_between_levels_at_gamma_ev": 4.446, "failures": [], "structure_from_the_learned_potential": {"cubic_cell_side_angstrom": 10.788, "positions_angstrom": {"Hf": [[7.029, 9.085, 2.581], [0.009, 1.689, 6.992], [2.87, 2.915, 7.466], [4.492, 1.131, 4.873], [7.592, 1.721, 6.996], [3.267, 6.753, 7.071], [6.086, 7.048, 8.472], [5.417, 4.296, 5.767], [4.344, 0.156, 0.413], [9.453, 2.852, 10.248], [1.306, 0.364, 9.739], [8.557, 9.265, 6.226], [9.707, 10.628, 1.252]], "O": [[6.295, 10.332, 1.093], [10.491, 8.541, 5.411], [10.774, 3.885, 0.758], [7.447, 8.786, 4.524], [8.423, 2.617, 3.24], [2.151, 9.311, 9.047], [5.965, 3.648, 2.168], [4.949, 5.998, 1.629], [6.12, 2.255, 5.75], [2.185, 5.24, 10.035], [5.479, 1.921, 0.34], [9.038, 6.498, 0.044], [4.028, 6.74, 9.102], [1.234, 7.061, 7.09], [2.841, 4.866, 6.658], [1.555, 6.091, 4.492], [4.186, 3.943, 0.055], [0.36, 3.539, 3.639], [3.669, 7.553, 5.241], [8.118, 6.356, 8.367], [9.611, 8.464, 7.803], [2.852, 6.919, 1.212], [7.285, 7.295, 1.795], [8.479, 5.04, 2.346], [5.143, 10.258, 5.812], [9.898, 5.271, 6.228], [5.223, 8.304, 3.346], [7.353, 3.824, 7.7], [9.313, 2.116, 8.332], [2.867, 1.616, 1.21], [0.044, 1.45, 0.192], [8.311, 1.141, 0.3], [7.082, 8.079, 6.848], [0.223, 7.559, 9.485], [5.204, 10.151, 9.479], [6.027, 5.524, 9.993], [2.153, 9.451, 6.571], [5.145, 1.361, 2.91], [4.654, 8.376, 7.495], [10.666, 0.931, 2.761], [10.771, 0.462, 5.334], [0.748, 9.864, 0.623], [7.892, 10.54, 7.755], [1.31, 2.917, 6.093], [8.105, 0.244, 2.818], [8.182, 0.351, 5.415], [1.299, 2.216, 8.581], [9.207, 8.931, 2.268], [0.426, 6.965, 1.371], [3.78, 3.001, 5.268], [3.513, 1.112, 6.9], [9.237, 2.586, 5.728], [2.717, 3.691, 2.601], [9.996, 4.546, 9.123], [4.723, 3.582, 7.92], [3.338, 9.438, 1.085], [6.607, 1.59, 8.804], [7.655, 3.609, 0.034], [2.726, 0.47, 4.212], [9.079, 9.594, 10.329], [3.235, 0.774, 9.533], [1.889, 8.564, 3.216], [7.192, 4.76, 4.978], [0.254, 10.679, 8.071], [7.114, 8.373, 9.582], [9.726, 6.368, 4.044], [5.349, 6.067, 6.766], [4.262, 5.222, 4.236]], "Ti": [[9.007, 7.864, 9.541], [0.135, 6.71, 5.447], [8.835, 4.892, 7.724], [4.196, 2.988, 1.651], [0.726, 8.696, 7.926], [1.809, 8.504, 1.414], [9.26, 1.212, 4.182], [3.81, 5.853, 10.711]], "Zr": [[3.778, 10.18, 7.922], [1.457, 9.912, 4.773], [8.966, 4.381, 4.274], [2.161, 4.154, 4.608], [6.81, 5.332, 1.192], [5.567, 8.362, 5.495], [0.998, 2.558, 1.96], [6.96, 1.789, 1.899], [9.37, 6.925, 2.13], [0.371, 5.76, 10.475], [5.884, 3.35, 9.538], [7.222, 10.501, 9.689], [3.786, 6.869, 3.182]]}}, "structure_relaxed_by_dft": {"cubic_cell_side_angstrom": 10.669, "positions_angstrom": {"Hf": [[7.089, 8.924, 2.571], [0.041, 1.663, 6.98], [2.648, 3.288, 7.779], [4.3, 1.176, 4.915], [7.46, 1.698, 6.868], [3.142, 6.906, 6.773], [5.997, 7.007, 8.293], [5.218, 4.301, 5.719], [4.319, 10.655, 0.479], [9.415, 2.892, 10.158], [1.464, 0.558, 9.819], [8.604, 9.243, 6.179], [9.607, 10.496, 1.268]], "O": [[6.256, 10.154, 1.126], [10.406, 8.431, 5.279], [0.093, 3.912, 0.763], [7.48, 8.636, 4.516], [8.318, 2.517, 3.216], [2.301, 9.382, 9.202], [5.823, 3.595, 2.144], [4.724, 6.058, 1.394], [5.948, 2.271, 5.686], [2.225, 4.714, 9.325], [5.445, 1.773, 0.358], [9.131, 6.373, 0.02], [3.935, 6.572, 8.702], [1.147, 6.956, 7.222], [2.979, 4.903, 6.487], [1.439, 6.144, 4.726], [4.138, 3.749, 0.013], [0.331, 3.525, 3.668], [3.445, 7.96, 4.999], [7.996, 6.248, 8.285], [9.622, 8.299, 7.759], [2.516, 6.632, 0.354], [7.236, 7.13, 1.74], [8.343, 4.887, 2.282], [5.125, 10.273, 5.891], [9.646, 5.101, 6.235], [5.284, 8.274, 3.314], [7.135, 3.764, 7.574], [9.143, 2.29, 8.209], [2.703, 1.418, 1.146], [10.657, 1.466, 0.32], [8.194, 1.157, 0.301], [7.068, 8.161, 6.861], [0.39, 7.661, 9.677], [5.147, 9.936, 9.441], [5.86, 5.463, 9.81], [2.163, 9.228, 6.728], [4.964, 1.274, 2.841], [4.594, 8.374, 7.386], [10.575, 0.86, 2.831], [10.589, 0.305, 5.448], [0.825, 9.842, 0.701], [8.058, 10.514, 7.731], [1.29, 3.058, 6.218], [8.067, 0.158, 2.778], [7.949, 0.345, 5.309], [1.111, 2.266, 8.701], [9.202, 8.724, 2.222], [0.543, 6.694, 1.518], [3.776, 3.095, 4.829], [3.309, 1.334, 6.846], [9.15, 2.502, 5.663], [2.653, 3.632, 2.493], [10.007, 4.562, 9.042], [4.642, 3.628, 7.813], [3.464, 8.955, 1.123], [6.376, 1.44, 8.591], [7.567, 3.644, 10.571], [2.614, 0.297, 4.227], [8.987, 9.462, 10.266], [3.382, 0.981, 9.427], [1.904, 8.281, 2.948], [6.974, 4.681, 4.85], [0.319, 10.596, 8.2], [7.056, 8.236, 9.523], [9.548, 6.238, 4.087], [5.305, 6.272, 6.401], [4.015, 5.472, 4.115]], "Ti": [[8.919, 7.719, 9.455], [10.651, 6.617, 5.614], [8.701, 4.712, 7.744], [4.131, 2.846, 1.662], [0.834, 8.703, 8.121], [1.733, 8.293, 1.049], [9.215, 1.138, 4.208], [3.818, 5.612, 10.257]], "Zr": [[3.805, 10.265, 7.823], [1.646, 9.387, 4.715], [8.773, 4.288, 4.263], [2.108, 4.215, 4.568], [6.644, 5.266, 1.154], [5.586, 8.344, 5.447], [0.961, 2.496, 2.007], [6.857, 1.678, 1.942], [9.332, 6.701, 2.132], [0.649, 5.667, 10.339], [5.814, 3.198, 9.393], [7.17, 10.363, 9.598], [3.735, 7.054, 2.975]]}}, "run_times": ["melt and quench on the learned potential PET-MAD-S 1.6 (with VASP's single points, to correct its pressure), 6 runs (99 to 102 atoms): 7,710 to 10,504 s each on 4 vCPUs (AMD EPYC).", "r²SCAN+rVV10 relaxation in VASP, 6 runs (99 to 102 atoms): 421 to 2,692 s each on 16 vCPUs (AMD EPYC, Intel Xeon).", "r²SCAN response to a field in VASP, 4 runs (99 to 102 atoms): 1,242 to 2,756 s each on 16 vCPUs (AMD EPYC, Intel Xeon).", "r²SCAN+rVV10 force constants in VASP, 4 runs (99 to 102 atoms): 619 to 1,038 s each on 16 vCPUs (AMD EPYC, Intel Xeon).", "r²SCAN+rVV10 elastic constants in VASP, 6 runs (99 to 102 atoms): 1,069 to 2,001 s each on 16 vCPUs (AMD EPYC, Intel Xeon).", "HSE06 levels in VASP, 4 runs (99 to 102 atoms): 173 to 377 s each on 16 vCPUs (AMD EPYC, Intel Xeon).", "r²SCAN optical spectrum in VASP, 4 runs (99 to 102 atoms): 837 to 1,897 s each on 16 vCPUs (AMD EPYC, Intel Xeon)."]}